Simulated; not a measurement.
{"formula": "Ra2CmTaO6", "space_group": "Fm-3m", "property": "refractive index and optical absorption", "method": {"name": "r²SCAN by independent particles, moved to HSE06's gap, without excitons, local fields, phonons or spin–orbit coupling", "program": "dft", "known_error": "We have no test on magnets, and in our tests on 54 other crystals with direct gaps over 1.2 eV, it missed the refractive index measured below the gap by 3% on average."}, "notes": ["In a magnet one shift for all transitions is crude, and those within an ion's own shell, which colour many such crystals, are missing. If p, d or f levels of Cm form a band edge, spin–orbit coupling mixes them, which can brighten a weak or forbidden transition, though not one that parity forbids. r²SCAN misplaces the f levels of Cm, so the transitions from or to them are unreliable.", "Spin–orbit coupling, which is left out, narrows the band gap by an estimated 0.56 eV, and may move the onsets by as much.", "The onsets share the error of HSE06's gap. We have no test on such magnets, and in our tests on four magnetic dioxides of actinides HSE06 missed the measured gap by 0.3 eV on average.", "The remaining notes are on the crystal's structure and ground state.", "Nearly all the compounds of Cm and Ra from which the hull is built are copies of like elements' compounds, so a missing competing phase is likelier than usual.", "The gap in r²SCAN is typically 20 to 30% too narrow, by our tests.", "With spin–orbit coupling a gap in r²SCAN is usually too narrow, so it needn't be nearer the real one than the gap without.", "r²SCAN can choose the wrong magnetic order, or give one to a crystal that really has none."], "caution": "The crystal's structure or ground state is in some doubt; see the notes after the results.", "values": {"refractive_index_at_long_wavelengths": 2.06, "electronic_permittivity": 4.23, "refractive_index_at_589_nm": 2.1, "abbe_number": 33, "onset_of_direct_absorption_at_1_per_μm_eV": 4.11, "onset_above_band_gap_eV": 0.02, "onset_of_direct_absorption_at_10_per_μm_eV": 4.86, "direct_absorption_at_589_nm_per_μm": 0, "efficiency_of_an_ideal_solar_cell_0.5_μm_thick_by_direct_absorption_percent": 0.0}, "structure": {"cell": {"a": 8.66}, "sites": [["Ra", "8c", 0.25, 0.25, 0.25], ["Cm", "4a", 0, 0, 0], ["Ta", "4b", 0.5, 0.5, 0.5], ["O", "24e", 0.2689, 0, 0]], "relaxed_in": "r²SCAN", "starting_structure": "a guess, made by putting other elements into another crystal's structure, with its cell estimated from like compounds, by learned potentials and a fit to DFT's volumes"}, "ground_state": {"method": "r²SCAN", "program": "dft", "energy_above_hull_meV_per_atom": 0, "magnetic_order": "ferromagnetic", "kind_of_order_is_decided_in_this_method": false}, "notes_on_the_results": {"notes": ["Every transition is moved up by 1.29 eV, which makes the least direct gap 4.11 eV, as in HSE06. The band gap in HSE06 is 4.09 eV, and without phonons nothing is absorbed between the two.", "The transition across r²SCAN's least direct gap, at Γ, is weak: its Kane energy 2|p|²/m is 0.55 eV, as a mean over polarisations. Several states lie at each end, and the Kane energy is summed over those at one end. The first transition at that point whose mean Kane energy is 1 eV or more lies 0.74 eV higher.", "Up to 11 eV, the mean ε₂, smoothed by 0.1 eV, has peaks of 0.77 at 4.3 eV, 1.1 at 5.0 eV, 6.0 at 7.0 eV and 5.6 at 9.1 eV.", "The remaining notes are on the crystal's structure and ground state.", "The crystal's relaxation began in space group I4/m with 10 atoms in the primitive cell, and ended within 0.03 Å of the higher symmetry of space group Fm-3m.", "The magnetic order is undecided, since the lowest states are too close to rank with confidence.", "The gap depends on the order: in r²SCAN and on the same k-points, another state, with opposed spins and no net moment, has a gap that is 0.32 eV wider."]}, "run_times": {"this_property": ["HSE06 single point with band energies (10 atoms, 4×4×4 k-mesh, bands at 2 k-points, spin-polarised): 3.3 min on 16 vCPUs (Intel Xeon).", "r²SCAN single point with independent-particle optics, 2 runs (10 atoms, 6×6×6 k-mesh, spin-polarised): 37 s (1 k-point for the optics, 45 empty bands) and 5.0 min (61 empty bands, k·p interpolation between the k-points) on 4 vCPUs (AMD EPYC).", "Together these used 75 vCPU-minutes."]}}